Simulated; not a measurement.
{"formula": "K4Ge(P2S6)2", "space_group": "C2/c", "property": "relaxed structure and ground state", "method": {"name": "PBE+D3", "program": "dft", "in_general": "The crystal is relaxed with density functional theory in a plane-wave PAW code, using PBE+D3, with spin. That is PBE, a GGA functional, with the D3(BJ) correction for dispersion forces. DFT starts from a learned potential's guess (PET-MAD or PET-OMat) where that lies near the starting structure, and from the starting structure too where the guess goes far. A few collinear magnetic orders are tried wherever a moment survives, and the relaxation keeps the starting symmetry unless such an order lowers it. All this is at 0 K, for perfectly ordered crystals, without zero-point energy, spin–orbit coupling or a Hubbard U."}, "structure": {"cell": {"a": 11.892, "b": 7.727, "c": 23.14, "beta": 99.58}, "sites": [["K", "8f", 0.0961, 0.0918, 0.1859], ["K", "8f", 0.184, 0.4764, 0.5455], ["Ge", "4e", 0, 0.5451, 0.25], ["P", "8f", 0.0958, 0.2817, 0.875], ["P", "8f", 0.1501, 0.4378, 0.3841], ["S", "8f", 0.0407, 0.2989, 0.4206], ["S", "8f", 0.0706, 0.3206, 0.678], ["S", "8f", 0.0794, 0.2034, 0.9542], ["S", "8f", 0.1463, 0.3756, 0.2917], ["S", "8f", 0.191, 0.144, 0.828], ["S", "8f", 0.1875, 0.0674, 0.5777]], "relaxed_in": "PBE+D3", "starting_structure": "a measured one from the Crystallography Open Database", "before_relaxation": {"space_group": "C2/c", "cell": {"a": 12.169, "b": 7.838, "c": 23.185, "beta": 100.19}, "sites": [["K", "8f", 0.0974, 0.0821, 0.1841], ["K", "8f", 0.1862, 0.4786, 0.5458], ["Ge", "4e", 0, 0.5367, 0.25], ["P", "8f", 0.0955, 0.2906, 0.874], ["P", "8f", 0.1473, 0.4357, 0.3834], ["S", "8f", 0.0406, 0.3019, 0.4192], ["S", "8f", 0.0655, 0.3275, 0.6797], ["S", "8f", 0.0764, 0.2097, 0.9511], ["S", "8f", 0.1413, 0.3722, 0.2922], ["S", "8f", 0.1899, 0.159, 0.8285], ["S", "8f", 0.1951, 0.0711, 0.5783]]}}, "values": {"volume_Å3_per_atom": 24.96, "density_g_per_cm3": 2.34, "formation_energy_eV_per_atom": -0.708, "band_gap_eV": 1.97, "least_direct_gap_eV": 2.02, "magnetic_order": "none"}, "measured": ["Measured at an unlisted temperature: a = 12.169 Å, b = 7.838 Å, c = 23.185 Å and β = 100.19° (Morris et al., Journal of the American Chemical Society, 2012; COD 4119038). The relaxed volume is 3.7% smaller. In the measured cell, the relaxed fractional coordinates put every atom within 0.12 Å of its measured place."], "notes_on_the_results": {"notes": ["Relaxed K₄Ge(P₂S₆)₂: space group C2/c, 42 atoms in the primitive cell, 24.96 Å³ per atom, 2.34 g/cm³", "Neighbours: K1 has 9 S at 3.14 to 3.84 Å [1 more S at 4.22 Å]. K2 has 10 S at 3.25 to 3.87 Å [1 more S at 4.63 Å]. Ge has 4 S (2 at 2.24 and 2 at 2.26 Å) [GeS₄ tetrahedron, angles 103 to 125°]. P1 and P2 have 3 S at 1.97 to 2.18 Å and 1 P at 2.26 Å. S1 has 1 P at 1.98 Å and 4 K (1 at 3.15, 2 at 3.39 and 1 at 3.87 Å). S2 has 1 P at 2.17 Å, 1 Ge at 2.24 Å (P–S–Ge 94°) and 2 K at 3.20 and 3.75 Å. S3 has 1 P at 1.97 Å and 3 K (1 at 3.31, 1 at 3.36 and 1 at 3.78 Å). S4 has 1 P at 2.18 Å, 1 Ge at 2.26 Å (P–S–Ge 100°) and 3 K (1 at 3.27, 1 at 3.45 and 1 at 3.73 Å). S5 has 1 P at 2.00 Å and 4 K (2 at 3.31 to 3.32 and 2 at 3.76 to 3.84 Å). S6 has 1 P at 1.99 Å and 3 K (1 at 3.14, 1 at 3.25 and 1 at 3.47 Å). The shortest K–P distance is 3.70 Å.", "Formation energy: −0.708 eV per atom, from bcc K (space group Im-3m), Ge (space group Fd-3m), black P (space group Cmce; measured enthalpies usually start from red P or else from white P, which lies higher) and orthorhombic S₈ (space group Fddd).", "Magnetism: no moments survive from a start with parallel spins.", "Band gap (PBE+D3): 1.97 eV, indirect, from a point near k = (0.38, 0, −0.61) to a point near k = (0, 0.18, 0). At their nearest, the two edges' k-points lie 0.28 Å⁻¹ apart. The least direct gap is 2.02 eV, at Γ. Here k is in the reciprocal axes of the conventional cell."]}, "run_times": {"this_calculation": ["The learned potential PET-MAD, first guess at the structure, which DFT may not use (42 atoms): 14 s on 4 vCPUs (AMD EPYC).", "PBE+D3 single point, 2 runs (42 atoms): 14 s (12 k-points, spin-polarised) and 16 s (48 k-points) on 16 vCPUs (AMD EPYC).", "PBE+D3 relaxation (42 atoms, 12 k-points, 8 steps): 21 s on 16 vCPUs (AMD EPYC).", "PBE+D3 single point with band energies, 3 runs (42 atoms, 12 k-points): from 11 s (bands at 10 k-points) to 35 s (bands at 39 k-points) on 16 vCPUs, summing to 80 s.", "s-dftd3, D3 dispersion energies at several volumes (42 atoms): 2 s on 4 vCPUs (AMD EPYC).", "Together these used 36 vCPU-minutes."]}}